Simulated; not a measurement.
{"formula": "Ba3UN4", "space_group": "Fmm2", "property": "spin–orbit splittings at the band edges", "method": {"name": "r²SCAN with spin–orbit coupling", "program": "dft", "known_error": "In our tests on 11 semiconductors with no atom heavier than tellurium, r²SCAN's split-off energies were typically 5% under the measured ones (in Carrier and Wei, arXiv:cond-mat/0403409), while its gaps are usually too narrow, and its spin splittings have had only one test against measurement (Sakano et al., arXiv:1205.3005)."}, "notes": ["The bands, and so the gap, were made self-consistent with spin–orbit coupling, with no atom moved.", "Coordinates of k are in the reciprocal axes of the conventional cell.", "The remaining notes are on the crystal's structure and ground state.", "In our tests against measurement, r²SCAN bound U₂N₃ too strongly, by 0.12 to 0.15 eV per atom, though it had UN's formation energy right.", "With spin–orbit coupling a gap in r²SCAN is usually too narrow, so it needn't be nearer the real one than the gap without."], "caution": "Some of these results are doubtful; see the notes after them.", "structure": {"cell": {"a": 7.815, "b": 11.07, "c": 7.71}, "sites": [["Ba", "4a", 0, 0, 0], ["Ba", "8b", 0.25, 0.25, 0.2463], ["U", "4a", 0, 0, 0.5157], ["N", "8c", 0, 0.1817, 0.4914], ["N", "8d", 0.2028, 0, 0.6999]], "relaxed_in": "r²SCAN", "starting_structure": "a calculated one, made by putting other elements into a structure from the Materials Project or the Crystallography Open Database and relaxing it with the learned potential PET-OMat"}, "values": {"r²SCAN_gap_without_the_coupling_eV": 0.86, "r²SCAN_gap_with_the_coupling_eV": 0.7, "valence_top_at": "Γ", "conduction_bottom_at": "near k = (0.92, 0.03, 0.14)", "valence_spin_splitting_meV": 0, "valence_spin_splitting_coefficient_α_eV_Å": 0.17, "conduction_spin_splitting_meV": 31, "conduction_spin_splitting_coefficient_α_eV_Å": 0.23}, "ground_state": {"method": "r²SCAN", "program": "dft", "energy_above_hull_meV_per_atom": 0, "magnetic_order": "none"}, "notes_on_the_results": {"notes": ["r²SCAN's gap with the coupling, 0.70 eV, is well under HSE06's with spin–orbit coupling, 1.73, which can make the spin splittings many times too large.", "Without the coupling, the valence edge at Γ has three levels within 1.07 eV. With it, the second pair of levels there lies 736 meV lower than the first, and the third 1.25 eV lower. The closest fit to one threefold level has a split-off energy of 562 meV. That doesn't count as a value, since levels so far apart may be unrelated, and fit by chance.", "Without the coupling, the conduction edge isn't a threefold level that lies clear of the other bands, so it gets no split-off energy.", "Spins at the valence edge: the band's two branches lie within 1 meV of each other. Near Γ they part by 2αk, with a linear coefficient α of 0.17 eV Å along [0 1 0] and next to nothing across it. The spins keep mostly to one axis, along [1 0 0]. Their component along it makes up 98% of their squared length, with each direction of k weighted by its splitting squared. Rashba's pattern makes up 64% of the spins' squared length, with the same weights.", "Spins at the conduction edge: the band's two branches lie 31 meV apart. The edge lies 0.132 Å⁻¹ from the zone-boundary point k = (1, 0, 0), where time reversal makes them meet, and 6.1 meV lower than the band there. Near that point they part by 2αk, with a linear coefficient α of 0.23 eV Å along [1 0 0], 0.09 along [0 1 0], and next to nothing at right angles to both. The edge's offset is partly in a direction with less splitting, and parts the levels only as 0.067 Å⁻¹ would at the largest α. The spins keep mostly to one axis, along [0 1 0]. Their component along it makes up 95% of their squared length, with each direction of k weighted by its splitting squared. But the spin–orbit field that splits the branches keeps less to one axis than the spins do, since they follow it more fully along some axes than along others. The field's share, which is the largest α² over the sum of α² along α's three principal axes, is 87%, and counts as the overall share. Rashba's pattern makes up 27% of the spins' squared length, with the same weights.", "The remaining notes are on the crystal's structure and ground state.", "At its size, the gap in r²SCAN is typically 20 to 40% too narrow, by our tests, and can be under half the real one."]}, "run_times": {"this_property": ["r²SCAN+SOC single point with band energies (8 atoms, 96 k-points, with a search for the band edges over many further k-points): 18 s on 16 vCPUs (AMD EPYC)."]}}